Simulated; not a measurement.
{"formula": "Ta2C", "space_group": "P-3m1", "property": "relaxed structure and ground state", "method": {"name": "revPBE+D3", "program": "dft", "in_general": "The crystal is relaxed with density functional theory in a plane-wave PAW code, using revPBE+D3, with spin. That is revPBE, a GGA functional, with the D3(BJ) correction for dispersion forces. DFT starts from a learned potential's guess (PET-MAD or PET-OMat) where that lies near the starting structure, and from the starting structure too where the guess goes far. A few collinear magnetic orders are tried wherever a moment survives, and the relaxation keeps the starting symmetry unless such an order lowers it. All this is at 0 K, for perfectly ordered crystals, without zero-point energy, spin–orbit coupling or a Hubbard U."}, "structure": {"cell": {"a": 3.087, "c": 4.91}, "sites": [["Ta", "2d", "1/3", "2/3", 0.2549], ["C", "1a", 0, 0, 0]], "relaxed_in": "revPBE+D3", "starting_structure": "a measured one from the Crystallography Open Database", "before_relaxation": {"space_group": "P-3m1", "cell": {"a": 3.106, "c": 4.946}, "sites": [["Ta", "2d", "1/3", "2/3", 0.252], ["C", "1a", 0, 0, 0]]}}, "values": {"volume_Å3_per_atom": 13.5, "density_g_per_cm3": 15.33, "formation_energy_eV_per_atom": -0.655, "band_gap_eV": 0.0, "magnetic_order": "none"}, "measured": ["Measured at an unlisted temperature: a = 3.106 Å and c = 4.946 Å (Zeitschrift für Kristallographie - New Crystal Structures 216, 329, 2001; COD 8101059). The relaxed volume is 1.9% smaller. In the measured cell, the relaxed fractional coordinates put every atom within 0.02 Å of its measured place."], "notes_on_the_results": {"notes": ["Relaxed Ta₂C: space group P-3m1, 3 atoms in the primitive cell, 13.50 Å³ per atom, 15.33 g/cm³", "Neighbours: Ta has 3 C at 2.18 Å and 12 Ta (3 at 2.99, 3 at 3.07 and 6 at 3.09 Å). C has 6 Ta at 2.18 Å [CTa₆ octahedron].", "Formation energy: −0.655 eV per atom, from bcc Ta (space group Im-3m) and graphite (space group P6_3/mmc).", "Magnetism: no moments. No lower state came from starting with parallel spins.", "Band gap (revPBE+D3): none, so it is a metal. Its electrons could fill whole bands, but these overlap the next by at least 0.80 eV. The density of states at the Fermi level, averaged over about 0.1 eV, is 0.21 per eV per atom."]}, "run_times": {"this_calculation": ["revPBE+D3 single point, 4 runs (3 atoms): from 5 s (288 k-points, spin-polarised) to 6 s (972 k-points, spin-polarised, light settings) on 4 vCPUs (Intel Xeon), summing to 22 s.", "revPBE+D3 relaxation, 2 runs (3 atoms): 9 s (1,125 k-points, 6 steps) and 22 s (6,174 k-points, 5 steps) on 4 vCPUs (Intel Xeon).", "revPBE+D3 single point with band energies (3 atoms, 1,352 k-points, bands at 572 k-points): 5 s on 4 vCPUs (Intel Xeon).", "s-dftd3, D3 dispersion energies at several volumes (3 atoms): 1 s on 4 vCPUs (Intel Xeon).", "Together these used 3.9 vCPU-minutes."]}}